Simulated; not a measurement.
{"property": "core-level binding energies and their shifts (XPS)", "surface": "amorphous Si₃N₄ with 4.3 NH₂ and 4.3 NH per nm²", "species": "ClF3 (chlorine trifluoride), adsorbed whole. Its Cl is bonded to 1 N of the surface. It accepts 2 hydrogen bonds.", "structure_from": "r²SCAN+rVV10 in our DFT code relaxed it, after a search with a learned potential. It's the lowest structure found in which the adsorbate stays whole, but the search also met a lower product of a reaction. In that functional it lies at -1.53 eV from the clean slab and the free adsorbate.", "series": ["Core levels after adsorption of fluorinating gases on amorphous Si₃N₄ with 4.3 NH₂ and 4.3 NH per nm², changing the gas", "Core levels after adsorption of the compounds MF3 on amorphous Si₃N₄ with 4.3 NH₂ and 4.3 NH per nm², changing the central atom M"], "slab": "The slab was cut from a glass that learned NEP potentials quenched from the melt, and that r²SCAN+rVV10 relaxed to zero stress. Its lower part is held, and the cut bonds there are capped with H. The learned PET-MAD-S 1.6 annealed both the glass and the slab's top, and r²SCAN+rVV10 then chose among several forms. Here its cell has 31 Si, 46 N, 28 H, Cl and 3 F in all, on 1.16 nm², which makes 0.86 of the added species per nm². This is one patch of 1.2 nm² of one glass, whose sites differ from each other and from other patches'. Its top has tetrahedra that share an edge, which may be unusually reactive. The clean face is metastable, as a rearranged form of a slab of 105 atoms lies about 2.9 eV lower in r²SCAN+rVV10.", "definition": "A binding energy is the energy that takes one electron out of that atom's core shell, with the other electrons relaxed and the nuclei held, as in the main line of an X-ray photoelectron spectrum (XPS). It counts from the clean face's vacuum level, with the substrate's own lines held where they are on the clean face, as spectra are aligned in practice. A measured spectrum counts from the sample's Fermi level, and so lies several eV lower, so it's the distances between the lines here, the substrate's included, that compare with one. A shift is this line less the other, so that a positive one is a higher binding energy. Its initial-state part is the change in the depth of the shell's Kohn–Sham level without a hole, and its final-state part is the rest, which is negative where the hole is better screened. Satellites, multiplets and vibrations are left out.", "method": "Plane-wave PAW DFT in VASP 6.6.1, in r²SCAN, HSE06 and PBEsol, all on that one structure, with a cutoff of 450 eV, real-space projectors, Gaussian smearing of 0.05 eV, the Γ point, and the Coulomb kernel cut off across the vacuum. The PAW files are Si_GW, N_GW, H, Cl_GW and F. Each energy is the difference of two self-consistent total energies, with and without the hole (ΔSCF). The hole is spherical and has no spin, and the rest of the core is frozen. The runs have no spin. The electron leaves the slab. Our own classical correction turns the thin slab, with a hole in every cell, into a thick solid with one hole. It treats the hole as a charge in a layered dielectric (after Komsa and Pasquarello, Phys. Rev. Lett. 110, 095505, 2013), whose permittivity is the slab's own answer to a field in r²SCAN. With a hole the bands' fillings are held, with few or no empty bands, so VASP's warnings of too few bands and of their order are expected. The energy is minimised until a step gains under 3 meV, or for at most 16 steps (twice, if those still gain over 30), in PBEsol from the ground state's orbitals, and then in each other functional from the last one's. That aims at the state which grows out of the ground state, though where the hole pulls an empty level down, electrons can drift into it. Charges are Bader's, from critic2, and count the hole's own. They're only a rough guide to a shift, since a hole makes its atom's basin swell, and the border between two atoms of one element moves easily. So a species' gain of Bader electrons overstates what the hole draws from the slab, most of all where its atom is bonded to the surface. A bond here is a distance within about 0.4 Å of the sum of two covalent radii.", "scale": "The calculation gives only differences, so each functional is made to match one measured line of each element, which no shift depends on: Cl 2p3/2 at 207.39 eV in HCl gas (as given by Beach, 1985); F 1s at 694.31 eV in HF gas (as given by Beach, 1985); N 1s at 405.52 eV in NH3 gas (as given by Jana and Herbert, 2023); Si 2p3/2 at 107.1 eV in SiH4 gas (our estimate from the 107.3 eV that Ozaki et al., 2016 give for Si 2p, which we take for the doublet's centre).", "known_errors": "Our lab check was on OH, water and small molecules on oxides, half of them on TiO₂. r²SCAN missed 14 measured shifts between two lines of one element in one sample by 0.30 eV on average, or 11% of their mean size (HSE06 by 0.31 eV and PBEsol by 0.29 eV), and by 1.1 at most, and had the right sign in 14 of the 14 of 0.2 eV or more. It missed 4 distances between lines of unlike elements by 0.34 eV on average, or 0.16% (HSE06 by 0.26 eV and PBEsol by 0.53 eV), and by 0.5 at most. That met our own marks. It had no case like this one, with such a species on this sort of substrate, so these values' errors may be larger. On the molecules by which we chose the PAW files, r²SCAN's shifts differed on average from those of all-electron PySCF, whose whole core relaxes, by 0.09 eV for Cl (3%; 7 molecules; 0.03 eV in the final-state part alone), 0.03 eV for F (3%; 8 molecules; 0.01 eV in the final-state part alone), 0.04 eV for N (1%; 8 molecules; 0.02 eV in the final-state part alone) and 0.18 eV for Si (7%; 6 molecules; 0.11 eV in the final-state part alone). In tests on a few insulators and semiconductors, a line moved by 0.03 eV on average and 0.16 at most with the holes twice as far apart, at the same coverage (21 holes, in PBEsol); by 0.03 eV on average and 0.10 at most with a thicker slab (9 holes, in PBEsol); by 0.01 eV on average and 0.08 at most with a finer k-mesh (15 holes, in PBEsol); by 0.03 eV on average and 0.13 at most with a cutoff of 600 eV and exact projectors (9 holes, in r²SCAN). Between our thin slabs of one compound, the distance of the substrate's own lines from each other varies by up to about 0.4 eV (0.7 in SrTiO₃). No shift of a surface species from a free molecule was checked against measurements, and such a one also has the error of the face's vacuum level. The lines are for this coverage, and include the field of the species in the other cells. In three PBEsol tests outside metals, a quarter of the coverage moved a line by 0.14 to 0.37 eV, or 14 to 27% of the species' change to the vacuum level. A line also depends on its structure: bonds 0.02 Å shorter moved one molecule's Hf 4f by 0.22 eV.", "substrate": {"about": "Its own lines are of a hole on one atom near the clean slab's middle, which is only 5 Å under its outermost atoms, moved by their initial-state shifts to the mean of that element's atoms there.", "binding_energy_eV": {"Si 2p3/2": {"r²SCAN": 105.23, "HSE06": 105.27, "PBEsol": 105.11}, "N 1s": {"r²SCAN": 401.02, "HSE06": 401.07, "PBEsol": 401.17}}, "standard_deviation_of_those_atoms'_levels_in_r²SCAN_eV": {"Si": 0.29, "N": 0.36}, "electronic_permittivity_in_the_slab's_middle_in_r²SCAN": 4.1, "change_of_the_vacuum_level_from_the_clean_face's_in_r²SCAN_eV": 0.97}, "lines": [{"line": "Cl 2p3/2", "atom": "Cl1", "which_is": "Cl in ClF3, bonded to 3 F, and to N of the surface", "atoms_like_it_with_itself": 1, "bond_lengths_ang": {"F": [1.79, 1.81, 1.81], "surface N": [2.09]}, "height_over_the_clean_face's_outermost_heavy_atom_ang": 0.1, "rerun": "So r²SCAN and HSE06 were run again from r²SCAN's own ground state, which stops sooner, with less of that transfer, and those are the values here. Where a transfer is real, the first value may be the better one. PBEsol's correction for the images takes the new dipole too. At first r²SCAN gave 206.79 eV.", "doubt": "Its energy was slow to settle, probably as electrons drifted into a level that the hole pulls down. So every functional's value may include some or all of that transfer, and a measured line may be split, or lie higher. ", "binding_energy_eV": {"r²SCAN": 207.14, "HSE06": 207.68, "PBEsol": 206.89}, "shifts": [{"from": "free ClF3's Cl bonded to 3 F", "eV": {"r²SCAN": -5.64, "HSE06": -5.43, "PBEsol": -5.69}, "initial-state_part_in_r²SCAN_eV": -2.7, "final-state_part_in_r²SCAN_eV": -2.94}], "in_r²SCAN": {"bader_charge_without_and_with_the_hole_e": [1.06, 1.01], "species'_gain_of_bader_electrons_with_the_hole": 0.65, "correction_for_the_hole's_images_already_included_eV": 2.34}}, {"line": "F 1s", "atom": "F2", "which_is": "F in ClF3, bonded to Cl", "atoms_like_it_with_itself": 3, "bond_lengths_ang": {"Cl": [1.81]}, "hydrogen_bonds": ["accepted from N, 1.96 Å from the H"], "height_over_the_clean_face's_outermost_heavy_atom_ang": 1.0, "doubt": "Its energy was slow to settle, probably as electrons drifted into a level that the hole pulls down. So every functional's value may include some or all of that transfer, and a measured line may be split, or lie higher. ", "binding_energy_eV": {"r²SCAN": 688.22, "HSE06": 688.24, "PBEsol": 688.33}, "shifts": [{"from": "free ClF3's F bonded to Cl (the mean of 3 such atoms, at 693.16 eV in r²SCAN, which lie from 692.35 to 694.77)", "eV": {"r²SCAN": -4.94, "HSE06": -4.87, "PBEsol": -4.85}, "initial-state_part_in_r²SCAN_eV": -2.77, "final-state_part_in_r²SCAN_eV": -2.17}], "in_r²SCAN": {"bader_charge_without_and_with_the_hole_e": [-0.53, 0.05], "species'_gain_of_bader_electrons_with_the_hole": 0.34, "range_of_the_like_atoms'_initial-state_shifts_from_this_one_eV": [-0.1, 0.06], "correction_for_the_hole's_images_already_included_eV": 2.52}}, {"line": "N 1s", "atom": "N3", "which_is": "surface N bonded to 2 H and Si, and to Cl of the species", "atoms_like_it_with_itself": 1, "bond_lengths_ang": {"H": [1.02, 1.03], "Si": [1.83], "species Cl": [2.09]}, "hydrogen_bonds": ["donated to N, 2.27 Å from the H"], "height_over_the_clean_face's_outermost_heavy_atom_ang": -0.8, "binding_energy_eV": {"r²SCAN": 403.56, "HSE06": 403.57, "PBEsol": 403.52}, "shifts": [{"from": "the substrate's own line", "eV": {"r²SCAN": 2.54, "HSE06": 2.5, "PBEsol": 2.36}, "initial-state_part_in_r²SCAN_eV": 2.53, "final-state_part_in_r²SCAN_eV": 0.01}], "in_r²SCAN": {"bader_charge_without_and_with_the_hole_e": [-1.36, -1.33], "correction_for_the_hole's_images_already_included_eV": 2.42}}], "agreement_of_the_functionals": {"shifts_whose_sign_they_agree_on": 3, "shifts_whose_sign_they_disagree_on": 0, "their_mean_span": "0.17 eV, or 4% of the shifts' mean size"}, "clean_face's_top_atoms'_binding_energies_in_r²SCAN_eV": ["N bonded to 2 H and Si, 1.0 Å deep: 402.50", "N bonded to H and 2 Si, 2.2 Å deep: 401.38", "N bonded to 3 Si, 3.2 Å deep: 400.43", "N bonded to 3 Si, 3.0 Å deep: 401.13"], "structure": {"about": "In Å, with z along the outward normal. The atoms with lines are numbered, and the rest of the species and the slab's nearest atoms follow.", "cell_ang": [[10.728, 0.0, 0.0], [0.593, 10.854, 0.0], [0.0, 0.0, 20.0]], "atoms": ["Cl1 0.00 0.00 0.00", "F2 -1.32 0.82 0.93", "N3 -1.54 -1.06 -0.93", "F 1.28 0.99 0.77", "F 1.26 -0.91 -0.92", "H -2.26 -0.35 -0.80", "H -1.73 -1.83 -0.28", "Si -1.45 -1.73 -2.63", "H -1.94 2.25 -0.27", "H 2.13 -1.90 -2.47", "H 2.37 -3.06 -0.67", "H 3.35 1.02 -0.70", "N -0.66 -3.24 -2.37", "H -3.82 -2.59 -0.48", "N -3.11 -1.84 -3.11", "N 1.78 -2.18 -3.38", "N -0.59 -0.61 -3.63", "N -2.05 2.87 -1.06", "H 3.87 -2.36 -0.85", "N 3.30 -3.16 -1.04", "N 2.11 0.33 -3.70", "N -2.08 -4.07 -0.12", "Si 1.03 -0.87 -4.12", "N -2.52 1.09 -3.16", "N 4.10 1.67 -0.91", "Si -3.61 -0.20 -3.49", "N 0.13 2.05 -2.80", "H 2.84 3.16 -1.47", "H -1.33 -4.22 0.55"]}, "run_times": ["the ground state of a slab in VASP, in PBEsol and then r²SCAN and then HSE06, with its answer to a field (109 atoms): 760 s on 16 vCPUs (AMD EPYC).", "a core hole of a slab in VASP, in PBEsol and then r²SCAN and then HSE06, 3 runs (109 atoms): 361 to 636 s each on 16 vCPUs (AMD EPYC).", "a core hole of a slab in VASP, in r²SCAN and then HSE06 (109 atoms): 599 s on 16 vCPUs (AMD EPYC)."]}